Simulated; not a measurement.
{"formula": "SrAg2Ga2", "space_group": "I4/mmm", "property": "orbital make-up of the electronic states", "method": {"name": "r²SCAN, with Löwdin's projections of the states", "program": "our DFT code", "known_error": "In our tests on 61 crystals, our DFT code and VASP agreed within 0.05 eV on a centre and 1 point on a share nine times in ten, but another choice of orbitals often changes a share by 10 to 60% of itself, and typically moves a centre by 0.1 eV, or by 0.3 for an early metal's d and 0.7 for a metal's p."}, "notes": ["Our DFT code projects the states on free atoms' orbitals, made orthogonal by Löwdin's method, and our own script averages over energy, so counts and shares are approximate.", "A shell's centre is the mean energy of the middle 80% of its filled states, over all its element's atoms, and its marks are the means around their 10% and 90% points. Its count includes its share of the bonds, so a formally empty shell has one too.", "Energies are from the Fermi level, and states are counted down to −12 eV, or −17 for Ga 4s and Ga 4p. A shell may have gaps between its marks, so its centre is a mean and needn't be a level. Weight in a distant band can pull a mark far out, and the centre too.", "Densities of states are of both spins, and are converged to about 5%, except beside narrow peaks and in dips. Those at the Fermi level are averaged over about 0.1 eV, so beside a steep edge they take in its tail.", "The rest of the states lies in shells that aren't named, such as most elements' outer s, or in no orbital, as between the atoms. Most metals' empty p shells aren't projected on, so their neighbours' counts and shares take in part of that weight.", "The empty d shell of Sr is projected on for the shares, and not for the counts.", "The d shell of Sr is wide enough to take in part of the neighbours' states, so its weight at the Fermi level can be too high."], "caution": "The crystal's structure or ground state is in some doubt; see the notes after the results.", "structure": {"cell": {"a": 4.664, "c": 10.058}, "sites": [["Sr", "2a", 0, 0, 0], ["Ag", "4d", 0, 0.5, 0.25], ["Ga", "4e", 0, 0, 0.3753]], "relaxed_in": "r²SCAN", "starting_structure": "a calculated one from the Alexandria database"}, "values": {"filled_shells": {"Ag 4d": {"electrons_per_atom": 9.8, "centre_eV": -5.15, "lower_mark_eV": -5.9, "upper_mark_eV": -4.4}, "Ga 4s": {"electrons_per_atom": 1.4, "centre_eV": -6.41, "lower_mark_eV": -8.4, "upper_mark_eV": -1.6}, "Ga 4p": {"electrons_per_atom": 2.7, "centre_eV": -2.42, "lower_mark_eV": -6.0, "upper_mark_eV": -0.3}}, "states_at_the_fermi_level_per_eV_per_atom": 0.43, "mean_states_per_eV_per_atom_in_ranges_from_the_fermi_level": {"−1.5 to 0 eV": 0.43, "−0.3 to 0 eV": 0.44, "0 to 0.3 eV": 0.43, "0 to 1.5 eV": 0.36}, "shares_at_the_fermi_level_percent": {"Ga 4p": 55, "Sr 4d": 25, "Ag 4d": 7, "Ga 4s": 5, "the rest": 9}, "states_at_the_fermi_level_per_eV_per_atom_of_its_element": {"Sr 4d": 0.53, "Ag 4d": 0.074, "Ga 4s": 0.055, "Ga 4p": 0.59}}, "ground_state": {"method": "r²SCAN", "program": "our DFT code", "energy_above_hull_meV_per_atom": 23, "magnetic_order": "none"}, "notes_on_the_results": {"notes": ["Within 1.5 eV of the Fermi level the density of states, per eV and atom and averaged over about 0.1 eV, is highest (0.47) at −0.45 eV. Within 1.5 eV of the Fermi level it is lowest (0.30) at the upper end of that range.", "The remaining notes are on the crystal's structure and ground state.", "Learned potentials relaxed some other structures of this formula and put them higher, and DFT didn't calculate them, so one may still be lower."]}, "run_times": {"this_property": ["Our DFT code, r²SCAN single point with density of states, 2 runs (5 atoms, 9×9×9 k-mesh, 16×16×16 k-mesh for the density of states): 31 to 33 s each on 4 vCPUs (AMD EPYC).", "Of these, the runs added for the analysis of the shells (methods run: r²SCAN) used 2.2 vCPU-minutes.", "Of these, the runs added for the analysis of the Fermi level (methods run: r²SCAN) used 2.1 vCPU-minutes.", "A calculation may also rest on runs that weren't added for it."]}}